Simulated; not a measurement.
{"formula": "FrLiPo", "space_group": "P4/nmm", "property": "lattice thermal conductivity", "of": {"temperature_K": 600}, "method": {"name": "the phonons' Boltzmann equation with three-phonon, four-phonon and isotope scattering, and wave-like tunnelling between branches, on forces from r²SCAN+rVV10", "program": "The DFT code, phono3py 4.13 and FourPhonon 1.3, with our own scripts for the force constants", "known_error": "In our tests near 300 K, some in PBEsol, crystals that were too anharmonic for this method or had imaginary modes came out at 0.3 to 4 times the measured value."}, "notes": ["The crystal is taken as perfectly ordered, and any mixing of its elements on one kind of site, as in a solid solution, would usually lower the conductivity, and greatly if their masses differ widely.", "Fr and Po are each taken as one isotope, and the defects that radioactive decay leaves in a real crystal, which lower its conductivity, are left out.", "Wavevectors q are in the reciprocal axes of the conventional cell.", "The vibrations are calculated without spin–orbit coupling, which can shift them with such heavy atoms.", "The remaining notes are on the crystal's structure and ground state.", "Nearly all the compounds of Fr and Po from which the hull is built are copies of like elements' compounds, so a missing competing phase is likelier than usual.", "Without spin–orbit coupling, the gap in r²SCAN+rVV10 of a compound of Pb, Bi or Po can be far wider than the real one, as it is in PbTe and Bi₂Te₃.", "With spin–orbit coupling a gap in r²SCAN+rVV10 is usually too narrow, so it needn't be nearer the real one than the gap without."], "caution": "Some of these results are doubtful; see the notes after them.", "values": {"conductivity_W_per_m_K": null}, "structure": {"origin_choice": 2, "cell": {"a": 5.168, "c": 8.56}, "sites": [["Fr", "2c", 0.25, 0.25, 0.3452], ["Li", "2a", 0.75, 0.25, 0], ["Po", "2c", 0.25, 0.25, 0.827]], "relaxed_in": "r²SCAN+rVV10", "starting_structure": "a guess, made by putting other elements into another crystal's structure, with its cell estimated from like compounds, by learned potentials and a fit to DFT's volumes"}, "ground_state": {"method": "r²SCAN+rVV10", "program": "dft", "energy_above_hull_meV_per_atom": 0, "magnetic_order": "none"}, "notes_on_the_results": {"notes": ["The conductivity isn't settled, since in displacements as large as thermal motion's at 600 K the cubic forces are 37.2% of the harmonic ones, and we trust force constants of the lattice at rest only up to 30%. The fitted force constants give no imaginary phonon.", "Its phonons' widths are on average 11.4% of their frequencies, where we trust this perturbation theory only up to 8%. Without four-phonon scattering, whose calculated rates are unsure once they are so high, the mean width would be 7.4%. The solution itself came to 0.40 W/(m K), as a mean over directions. That and the figures below may be far off, and count as no values. In our tests, crystals that were too anharmonic mostly came out at 0.4 to 0.9 times their measured conductivities, but CuI at 4 times. The force constants were fitted to the forces in 108 randomly displaced supercells, with Born charges found by perturbation theory with r²SCAN.", "By direction, the solution came to 0.48 W/(m K) in the plane of a and b, and 0.24 along c.", "The heat capacity is 1.08 MJ/(m³ K). In displacements as large as classical thermal motion's, the cubic forces are 37% of the harmonic ones. The strongest bonds set that figure, which says little of a loosely held atom. Over all the modes, most of which carry little heat, the phonons' widths are on average 11.4% of their frequencies, and would be 7.4% without four-phonon scattering. Four-phonon collisions make 20% of the scattering of those that carry the heat.", "Half of the heat is carried by phonons below 23 cm⁻¹, and nine tenths below 53, in a spectrum that reaches 302 and whose widest gap runs from 72 to 219. Half is carried by free paths of over 6.7 nm, in modes that hold 1.9% of the heat capacity. Half is carried by phonons that are faster than 1.1 km/s, and half by those that live longer than 5.4 ps. These medians follow whichever modes still carry the heat, so more scattering can raise them.", "By frequency, in steps of 10 cm⁻¹ from zero, the shares of the heat are 20, 24, 26, 15, 5 and 7%, with 4% above 60. By branch, counted from the lowest at each wavevector, the first 6 carry 29, 26, 26, 2, 3 and 4%, and the other 12 together 11%.", "These are the 8 modes with the largest shares of the heat on this mesh of 2,025 wavevectors, each with its number of equivalent wavevectors, its frequency, speed and lifetime, and their joint share: branch 3 at q = (1/15, 0, 0), ×4, 9 cm⁻¹, 2.1 km/s, 40 ps, 3.4%; branch 3 at q = (1/15, 0, 1/9), ×8, 12 cm⁻¹, 1.9 km/s, 22 ps, 2.8%; branch 3 at q = (0, 0, 1/9), ×2, 9 cm⁻¹, 2.0 km/s, 57 ps, 2.2%; branch 1 at q = (1/15, 0, 1/9), ×8, 7 cm⁻¹, 1.1 km/s, 52 ps, 2.1%; branch 2 at q = (1/15, 0, 1/9), ×8, 8 cm⁻¹, 1.5 km/s, 24 ps, 1.8%; branch 2 at q = (1/15, 0, 0), ×4, 7 cm⁻¹, 1.6 km/s, 31 ps, 1.6%; branch 3 at q = (2/15, 1/15, 1/9), ×16, 23 cm⁻¹, 2.1 km/s, 6.8 ps, 1.4%; branch 2 at q = (1/15, 1/15, 1/9), ×8, 9 cm⁻¹, 1.2 km/s, 29 ps, 1.3%. The modes nearest Γ also stand for the longer waves that the mesh misses, so their shares, and those of the lowest frequencies, depend on the mesh. The four-phonon rates are sampled at random, so the lifetime and share of a mode that is scattered mostly that way can be far off.", "It would be 30% higher without four-phonon scattering, the same with one isotope of each element, and the same by relaxation times, which treat every collision as resisting the flow. Tunnelling between modes gives 15% of it, or 0.06 W/(m K), which is left out of the shares of the heat above. Our own correction for the longest sound waves, which phono3py's mesh samples poorly, gives 7% of the conductivity. In grains of 100 nm, whose walls scatter every phonon, it is 0.35 W/(m K), or 87% as much. That includes 0.06 W/(m K) of tunnelling, which was calculated again with the walls' scattering added to the modes' widths. Of the heat in those grains, tunnelling aside, half is carried below 25 cm⁻¹ and nine tenths below 55, and the lowest three branches carry 78%. With tunnelling, the conductivity within such a grain is 0.43 W/(m K) along a, 0.43 along b and 0.21 along c. Tunnelling isn't calculated again for the mean values without four-phonon scattering and with one isotope of each element, but is held at 0.06 W/(m K).", "By the fitted force constants, the lowest optical mode at Γ is 36 cm⁻¹, moving the atoms mostly perpendicular to c, with 78% of its kinetic energy on Fr and 22% on Po; and the lowest mode of the waves that double the cell, at Z, is 12 cm⁻¹, moving the atoms mostly perpendicular to c, with 54% of its kinetic energy on Po and 44% on Fr. Under 40 cm⁻¹ the fit can be off by tens of cm⁻¹, and can hide a weak instability. A mode can be low because its atoms are heavy, so these shares needn't show which atom is held most loosely.", "At 600 K its phonons are strongly damped. Heat then also shifts their frequencies, which is left out, and can change the value by a third or more.", "A separate calculation of its harmonic spectrum, by frozen waves, found no imaginary mode at its own wavevectors."]}, "run_times": {"this_property": ["Drawing of randomly displaced supercells: 1 s on 4 vCPUs (AMD EPYC).", "r²SCAN+rVV10 single point, 68 runs: from 29 s to 2.7 min (both of those: 30 atoms, 2×2×2 k-mesh) on 16 vCPUs, summing to 63 min.", "r²SCAN+rVV10 single point, 44 runs: from 90 s (18 atoms, 12 k-points) to 3.7 min (24 atoms, 2×2×2 k-mesh) on 4 vCPUs (Intel Xeon), summing to 1.8 h.", "r²SCAN DFPT permittivity and Born charges with their ground state (6 atoms, 64 k-points, 64-point k-mesh for the field's response in a reduced basis, 672-point k-mesh for the sum of the electric susceptibility): 3.3 min on 4 vCPUs (Intel Xeon).", "phono3py and FourPhonon, phonon Boltzmann transport with three-phonon scattering and randomly sampled four-phonon processes, after a fit of force constants to given forces (6 atoms, 2,025 three-phonon q-points): 2.8 min on 16 vCPUs (AMD EPYC).", "Together these used 25 vCPU-hours."]}}